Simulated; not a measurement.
{"formula": "Sb2TeSe2", "space_group": "R3m", "property": "point defect", "of": {"defect": "F on Se's site", "site": ["Se", "3a", 0, 0, 0.8258]}, "method": {"name": "HSE06 supercell at one k-point, with the atoms held where r²SCAN+rVV10 left them after a search in PBEsol, and corrected for its size", "program": "VASP 6.6.1, with our DFT code for the band gap and the permittivities, our DFT code for the step to the valence-band top, and pydefect 0.10.1 for the correction", "known_error": "Twenty donors' levels were 0.13 eV from measured ones on average, but the eight deeper than 0.1 eV were 0.3 off and the worst 1.2. Any check of this hybrid's levels against measurement, here or in the notes, used r²SCAN's step from the supercell's highest filled level to the valence-band top. None was repeated with the hybrid's own step, which is used here. That step is calculated in our DFT code, and is taken to be the same in VASP."}, "notes": ["Only the nearest neighbours are listed, so longer bonds may be left out.", "The remaining notes are on the crystal's structure and ground state.", "The ground state's two gaps alone don't show whether spin–orbit coupling has inverted the bands.", "Without spin–orbit coupling, a narrow gap in r²SCAN+rVV10 of a compound of Sb, Te, Hg or Tl can be too wide as well as too narrow.", "With spin–orbit coupling a gap in r²SCAN+rVV10 is usually too narrow, unless the bands are inverted, so it needn't be nearer the real one than the gap without."], "caution": "Some of these results are doubtful; see the notes after them.", "values": {"host_band_gap_eV": 0.64, "stable_charges": [1, -1], "transition_levels": [{"charges": "+1/-1", "above_valence_band_eV": 0.5, "below_conduction_band_eV": 0.15}]}, "structure": {"cell": {"a": 4.116, "c": 29.679}, "sites": [["Sb", "3a", 0, 0, 0], ["Sb", "3a", 0, 0, 0.2097], ["Te", "3a", 0, 0, 0.3928], ["Se", "3a", 0, 0, 0.6041], ["Se", "3a", 0, 0, 0.8258]], "relaxed_in": "r²SCAN+rVV10", "starting_structure": "a calculated one from the Materials Project"}, "ground_state": {"method": "r²SCAN+rVV10", "program": "our DFT code", "energy_above_hull_meV_per_atom": 9, "magnetic_order": "none"}, "notes_on_the_results": {"notes": ["Charges from +1 to −1 were calculated, in a supercell of 50 atoms whose images lie 10.9 Å apart. There, at one mean-value k-point, away from Γ, VASP relaxed ten defect structures with PBEsol, and then, with r²SCAN+rVV10, the best at each charge that the defect held. A relaxation stops, often at its first step in the second functional, once it is predicted to gain under 4 meV more in the first or 8 meV in the second, and that gain is counted. One that runs out of steps may have up to 50 meV left. The size correction (after Kumagai and Oba) uses a static permittivity of 21 to 189 by axis. Of two sites it is on the one that is lowest at a charge of +1, by 0.22 eV in PBEsol. Its other charges were started only there, and on another site its levels may differ.", "VASP then ran HSE06 on two of the defect's structures and on the perfect cell, with the atoms held. Those are the states that were stable in r²SCAN or might become so, and the hybrid hasn't tested any other charge. The valence-band top is the perfect cell's highest level, moved by HSE06's own step from its k-point to the true top, and the gap of 0.6 eV is HSE06's by our DFT code. These values leave out spin–orbit coupling, which narrows the ground state's gap by 0.33 eV. The step from the perfect cell's highest filled level to the valence-band top is 0.20 eV, by two HSE06 runs in our DFT code on r²SCAN+rVV10's structures: the perfect supercell at its one k-point, and the crystal's own cell on a k-mesh. Having only one k-point shifts that level, usually downwards through the exact exchange, and counting the step from it cancels that error.", "As the Fermi level rises through the gap, the defect's charge goes from +1 to −1. (+1/−1) lies 0.50 eV above the valence-band top and 0.15 eV below the conduction-band bottom. It takes more than one electron at once (negative U), and there the charge 0 lies 0.14 eV higher by a hydrogen-like estimate.", "At a charge of +1, it has 3 Sb at 2.45 to 2.59 Å, where Se had 3 Sb at 2.81 Å, and lies 0.8 Å off the site. At a charge of −1, it has 1 Sb at 2.00 Å, where Se had 3 Sb at 2.81 Å, and lies 1.2 Å off the site, and one Sb atom has moved 0.8 Å towards the defect's site.", "At a charge of −1 each of the search's usual starting structures that settled in PBEsol left the extra electrons in its conduction band, which lies too low, or just below it, in an orbital that reaches far from the defect. In the perfect supercell, the best of nine other k-points puts the lowest empty level 0.53 eV higher than the usual one does. So four distorted starting structures were relaxed again at that k-point, whose total energies can't be set against the usual one's. The lowest structure that kept those electrons localised was relaxed in r²SCAN+rVV10 at the usual k-point, and kept them there too. Their orbital's largest share, 11%, is on one Sb. In that structure two Sb have closed up from 4.12 to 3.07 Å apart, and have 11% and 9% of the orbital.", "The remaining notes are on the crystal's structure and ground state.", "Learned potentials relaxed some other structures of this formula and put them higher, and DFT didn't calculate them, so one may still be lower."]}, "run_times": {"this_property": ["Our DFT code, r²SCAN single point, 2 runs (5 atoms): 7 s (100 k-points) and 10 s (338 k-points) on 4 vCPUs (AMD EPYC).", "Our DFT code, r²SCAN single point with band energies, 4 runs (5 atoms): from 7 s (144 k-points, bands at 4 k-points) to 17 s (200 k-points, bands at 104 k-points) on 4 vCPUs (AMD EPYC), summing to 45 s.", "Our DFT code, HSE06 single point with band energies (5 atoms, 121 k-points, bands at 8 k-points): 1.9 min on 16 vCPUs (AMD EPYC).", "Our DFT code, r²SCAN DFPT Γ-point phonons, permittivity and Born charges with their ground state (5 atoms, 338 k-points, 3,267-point k-mesh for the density and further k-points of its own for the field's response): 74 s on 16 vCPUs (AMD EPYC).", "pydefect, finite-size charge corrections, 12 runs: 2 to 5 s each on 4 vCPUs, summing to 43 s.", "Our DFT code, HSE06 single point of the perfect supercell for the step to the valence-band top (50 atoms, 1 k-point): 56 s on 16 vCPUs (Intel Xeon).", "Our DFT code, HSE06 single point with band edges for the step to the valence-band top (5 atoms, 147 k-points): 13 s on 16 vCPUs (Intel Xeon).", "Its runs, timed or not, include those on the perfect crystal, and the semilocal search for the defect's structures."]}}